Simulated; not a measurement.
{"formula": "GaSiPS", "space_group": "P3m1", "property": "Raman spectrum", "method": {"name": "harmonic modes at Γ, from force constants by displacements in r²SCAN+rVV10, and Born charges and Raman tensors by perturbation theory in r²SCAN, with Placzek's formula for a powder's areas at 532 nm and 300 K, off resonance", "program": "The DFT code, with our own scripts for the modes, their symmetries and their areas", "known_error": "In our tests on 40 insulators, half of 110 measured Raman lines were met within 1.4%, and nine in ten within 7%; the line of largest area was the one that is measured strongest in 8 of 10 crystals (whose spectra we took from memory), and no efficiency was set against a measured one."}, "notes": ["Strongest means of largest area. Widths aren't calculated, and a narrow line may stand taller.", "Only a few kinds of bond are examined in naming a mode's motion, so it may also stretch others.", "Polar modes are given at their transverse frequencies, with only the Raman area that is scattered within about 15 cm⁻¹ of those. Their longitudinal and oblique waves scatter at other frequencies, and are left out of the lines, the total and the shares.", "Stability away from Γ wasn't calculated.", "The remaining notes are on the crystal's structure and ground state.", "The gap in r²SCAN+rVV10 is typically 20 to 30% too narrow, by our tests."], "caution": "Some of these results are doubtful; see the notes after them.", "structure": {"cell": {"a": 3.557, "c": 7.755}, "sites": [["Ga", "1a", 0, 0, 0], ["Si", "1a", 0, 0, 0.3084], ["P", "1b", "1/3", "2/3", 0.4357], ["S", "1c", "2/3", "1/3", 0.8618]], "relaxed_in": "r²SCAN+rVV10", "starting_structure": "a calculated one from the Alexandria database"}, "values": {"lines_allowed_by_symmetry": 6, "strongest_line_cm-1": 213, "strongest_line_percent_of_area": 56, "strongest_line_efficiency_1e-9_per_cm_per_sr": 2700, "total_efficiency_1e-9_per_cm_per_sr": 4900, "lines": [{"frequency_cm-1": 93, "symmetry": "E", "area_percent_of_strongest": 37, "kinetic_energy_and_motion": "P 34%, Si 29%, Ga 27%"}, {"frequency_cm-1": 213, "symmetry": "A1", "area_percent_of_strongest": 100, "kinetic_energy_and_motion": "P 48%, S 24%"}, {"frequency_cm-1": 299, "symmetry": "E", "area_percent_of_strongest": 7, "kinetic_energy_and_motion": "S 70%, Ga 30%; stretches Ga–S"}, {"frequency_cm-1": 343, "symmetry": "A1", "area_percent_of_strongest": 8, "kinetic_energy_and_motion": "S 55%, Ga 38%; stretches Ga–S"}, {"frequency_cm-1": 476, "symmetry": "E", "area_percent_of_strongest": 7, "kinetic_energy_and_motion": "Si 53%, P 47%; stretches Si–P"}, {"frequency_cm-1": 494, "symmetry": "A1", "area_percent_of_strongest": 20, "kinetic_energy_and_motion": "Si 68%, P 27%; stretches Si–P"}], "optical_modes_by_where_symmetry_allows_them": {"Raman and infrared": "3A1 + 3E"}, "mean_electronic_permittivity": 7.11}, "ground_state": {"method": "r²SCAN+rVV10", "program": "dft", "energy_above_hull_meV_per_atom": 86, "magnetic_order": "none"}, "notes_on_the_results": {"notes": ["In the vibration at 213 cm⁻¹, with the largest move of an atom taken as 0.1 Å, the first-order changes of length include +0.02 Å for Si–P (2.28 Å long), +0.02 Å for Ga–S (2.32 Å long) and +0.09 Å for Ga–Si (2.39 Å long).", "With a least direct gap of only 2.30 eV in r²SCAN+rVV10, the Raman strengths are rough, and in our test a gap of 1.2 eV gave ZnO the wrong strongest line. They grow fast as a gap narrows, so any error in the gap shows in them, and a laser of 2.33 eV that is near the real gap, or above it, gives other strengths, by resonance."]}, "run_times": {"this_property": ["r²SCAN+rVV10 finite-difference Γ-point phonons with their ground state (4 atoms, 243 k-points): 22 s on 16 vCPUs (Intel Xeon).", "r²SCAN DFPT permittivity and Born charges with their ground state (4 atoms, 243 k-points, further k-points of its own for the field's response): 37 s on 4 vCPUs (Intel Xeon).", "r²SCAN DFPT Raman tensors and χ⁽²⁾ with their ground state (4 atoms, 147 k-points, 1,014-point k-mesh for the density and further k-points of its own for the field's response): 76 s on 16 vCPUs (Intel Xeon).", "Together these used 29 vCPU-minutes."]}}